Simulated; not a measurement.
{"formula": "BaHgS2", "space_group": "Pmc2_1", "property": "relaxed structure and ground state", "method": {"name": "r²SCAN+D3", "program": "dft", "in_general": "The crystal is relaxed with density functional theory in a plane-wave PAW code, using r²SCAN+D3, with spin. That is r²SCAN, a meta-GGA functional, with the D3(BJ) correction for dispersion forces. DFT starts from a learned potential's guess (PET-MAD or PET-OMat) where that lies near the starting structure, and from the starting structure too where the guess goes far. A few collinear magnetic orders are tried wherever a moment survives, and the relaxation keeps the starting symmetry unless such an order lowers it. All this is at 0 K, for perfectly ordered crystals, without zero-point energy, spin–orbit coupling or a Hubbard U. D3 adds an attraction between pairs of atoms, whose strength goes by their elements and their numbers of neighbours. It is used with Becke–Johnson damping and without its three-body term. D4 has one, but its pair terms differ too, since they depend on charges and have other fitted numbers. In the binding between layers, chains or molecules, that difference outweighed the triples in about half of 38 crystals that we compared. For some elements the pairs' strength can change abruptly with the number of neighbours, which put steps of up to 75 meV per atom in the energies of their measured crystals as we scaled the cells. Such steps turned up with Cr, Mn, Fe, Co, Ni, Ge, Mo, Tc, Ru, Pd, In, Sn, W, Re, Tl and Pb, though seldom with some of them."}, "values": {"volume_Å3_per_atom": 27.84, "density_g_per_cm3": 6.0, "formation_energy_eV_per_atom": -1.412, "band_gap_eV": 1.47, "least_direct_gap_eV": 1.52, "magnetic_order": "none"}, "structure": {"cell": {"a": 4.218, "b": 14.378, "c": 7.344}, "sites": [["Ba", "2a", 0, 0.1014, 0], ["Ba", "2a", 0, 0.391, 0.3226], ["Hg", "2b", 0.5, 0.142, 0.5033], ["Hg", "2b", 0.5, 0.3525, 0.8397], ["S", "2a", 0, 0.2231, 0.6151], ["S", "2b", 0.5, 0.0161, 0.2748], ["S", "2b", 0.5, 0.2623, 0.1063], ["S", "2b", 0.5, 0.4687, 0.6147]], "relaxed_in": "r²SCAN+D3", "starting_structure": "a measured one from the Crystallography Open Database", "before_relaxation": {"space_group": "Pmc2_1", "cell": {"a": 4.217, "b": 14.409, "c": 7.335}, "sites": [["Ba", "2a", 0, 0.102, 0], ["Ba", "2a", 0, 0.391, 0.3233], ["Hg", "2b", 0.5, 0.1409, 0.5019], ["Hg", "2b", 0.5, 0.351, 0.8359], ["S", "2a", 0, 0.222, 0.6129], ["S", "2b", 0.5, 0.0164, 0.2757], ["S", "2b", 0.5, 0.2628, 0.1047], ["S", "2b", 0.5, 0.4682, 0.6138]]}}, "measured": ["Measured at an unlisted temperature: a = 4.217 Å, b = 14.409 Å and c = 7.335 Å (Wu et al., Inorganic Chemistry, 2015; COD 4342638). The relaxed volume is 0.1% smaller. In the measured cell, the relaxed fractional coordinates put every atom within 0.03 Å of its measured place."], "notes_on_the_results": {"notes": ["Relaxed BaHgS₂: space group Pmc2_1, 16 atoms in the primitive cell, 27.84 Å³ per atom, 6.00 g/cm³", "Neighbours: Ba1 has 7 S (4 at 3.17, 2 at 3.23 and 1 at 3.32 Å). Ba2 has 7 S at 3.21 to 3.29 Å. Hg1 has 4 S (1 at 2.47, 2 at 2.55 and 1 at 3.02 Å) [HgS₄, with angles of 84, 98, 112 and 124°; 1 more S at 3.39 Å]. Hg2 has 5 S (2 at 2.35, 2 at 3.26 and 1 at 3.27 Å, the nearest two 168° apart). S1 has 4 Hg (2 at 2.55 and 2 at 3.26 Å, the nearest two 112° apart) and 2 Ba at 3.23 and 3.32 Å. S2 and S4 have 2 Hg (1 at 2.35 to 2.47 and 1 at 3.02 to 3.27 Å) and 4 Ba at 3.17 to 3.29 Å. S3 has 1 Hg at 2.35 Å and 4 Ba (2 at 3.22 and 2 at 3.23 Å). The shortest Hg–Hg distance is 3.91 Å.", "Formation energy: −1.412 eV per atom, from bcc Ba (space group Im-3m), solid Hg (space group R-3m) and orthorhombic S₈ (space group Fddd).", "Magnetism: no moments survive from a start with parallel spins.", "Band gap (r²SCAN+D3): 1.47 eV, indirect, from a point near k = (0.05, 0, 0) to the zone-boundary point k = (0, 0.5, 0). At their nearest, the two edges' k-points lie 0.23 Å⁻¹ apart. The least direct gap is 1.52 eV, at the zone-boundary point k = (0, 0.5, 0). Here k is in the reciprocal axes of the conventional cell."]}, "run_times": {"this_calculation": ["r²SCAN+D3 single point, 2 runs (16 atoms): 24 s (24 k-points, spin-polarised) and 24 s (84 k-points) on 4 vCPUs (AMD EPYC).", "r²SCAN+D3 relaxation (16 atoms, 24 k-points, 6 steps): 24 s on 4 vCPUs (AMD EPYC).", "r²SCAN+D3 single point with band energies (16 atoms, 24 k-points, bands at 44 k-points): 11 s on 16 vCPUs (AMD EPYC).", "r²SCAN+D3 single point with band energies, 2 runs (16 atoms, 24 k-points): 19 s (bands at 7 k-points) and 28 s (bands at 8 k-points) on 4 vCPUs.", "s-dftd3, D3 dispersion energies at several volumes (16 atoms): 1 s on 4 vCPUs (AMD EPYC).", "Together these used 11 vCPU-minutes."]}}